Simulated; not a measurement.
{"series": "SiHCl3* → SiHCl2* + Cl* on CoSi(100)", "what_changes": "the layer that covers the face", "about": "These values are gathered from the members' own records, and the series may have further members that aren't given here. A pair of members is compared in the methods that have both. The methods disagree on it if two put it in opposite orders, each by more than any stated margin, and it's otherwise too close to tell if one is within that margin. Signs are counted likewise. A percentage is null where the mean size is within the margin. Agreement between methods doesn't show that they're right.", "quantities": [{"quantity": "the top above the free molecule, in eV", "methods_and_checks": ["Plane-wave PAW DFT. rev-vdW-DF2 made the structures and vibrations, from starts that learned potentials proposed, and r²SCAN+rVV10, optB88-vdW and RPBE are single points on those structures. optB88-vdW is close kin to rev-vdW-DF2, so their agreement shows little. RPBE has no dispersion, so it binds large fragments too weakly, to the slab and to each other. A star marks what is adsorbed. Energies are electronic, with no zero-point energy unless they say so. PET-MAD ran with D3 dispersion. A covered cell keeps its whole layer, and no barrier to getting through that is counted. Against 15 barriers of small molecules on Ru, Rh, Ir and NiAl, derived from measurements (three are those of functionals that match molecular beams, one of them RPBE), the mean absolute error was 0.41 eV (46% of the mean size) in rev-vdW-DF2, 0.50 (55%) in r²SCAN+rVV10, 0.35 (39%) in optB88-vdW and 0.16 (18%) in RPBE. On average rev-vdW-DF2 put the 7 from the gas 0.56 eV (77%) too low, the 5 splittings on the surface 0.29 eV (31%) too low and the 3 recombinations 0.28 eV (22%) too high. In rev-vdW-DF2, 29 differences between them of over 0.2 eV (0.87 on average) were 58% off, and 86% had the right sign. So rev-vdW-DF2 missed our pass mark (0.2 eV and 25%, with differences under 50% off and 85% right in sign). RPBE met it. Trends between faces are barely tested. No measured case had a halogen, a precursor or a large ligand, or was on Mo or a silicide. That check is of clean faces. Among spectators only two values were checked, water's binding among O on Ru and CO's barrier to burning among O on Rh (with 0.44 of a layer, against the measured 0.5), and the mean absolute error was 0.18 eV (20% of the mean size) in rev-vdW-DF2, 0.33 (37%) in r²SCAN+rVV10, 0.18 (21%) in optB88-vdW and 0.27 (30%) in RPBE. These are too few for a pass."], "members": [{"member": "none", "r²SCAN+rVV10": -1.27, "optB88-vdW": -0.98, "RPBE": 0.11}, {"member": "iPr-dad*, 1 in the cell, or 0.6 a nm² (iPr-dad is 1,4-diisopropyl-1,4-diazabutadiene, C8H16N2)", "note": "Its own record lists doubts.", "rev-vdW-DF2": -1.35, "r²SCAN+rVV10": -1.52, "optB88-vdW": -1.3, "RPBE": 0.01}, {"member": "iPr-amd*, 2 in the cell, or 1.3 a nm² (iPr-amd is N,N'-diisopropylacetamidinate, C8H17N2)", "note": "The saddle's mode hardly changes the reacting Si–Cl distance, so it's mainly another motion, such as a turn, a slide or an approach to the slab. Its own record lists doubts.", "rev-vdW-DF2": -0.34, "r²SCAN+rVV10": -0.37, "optB88-vdW": -0.45, "RPBE": 1.3}, {"member": "(Cp)*, 3 in the cell, or 1.9 a nm² (Cp is cyclopentadienyl, C5H5)", "note": "The reactants are still whole on both sides of this saddle, so it only changes how they're bound. Its own record lists doubts.", "rev-vdW-DF2": -0.41, "r²SCAN+rVV10": -0.47, "optB88-vdW": -0.47, "RPBE": 0.78}, {"member": "(EtCp)*, 3 in the cell, or 1.9 a nm² (EtCp is ethylcyclopentadienyl, C7H9)", "note": "The reactants are still whole on both sides of this saddle, so it only changes how they're bound. Its own record lists doubts.", "rev-vdW-DF2": -0.38, "r²SCAN+rVV10": -0.4, "optB88-vdW": -0.49, "RPBE": 0.78}, {"member": "CH2CHCH2*, 4 in the cell, or 3.4 a nm²", "note": "Its own record lists doubts. ", "r²SCAN+rVV10": -0.36, "optB88-vdW": -0.08, "RPBE": 1.84}, {"member": "CO*, 4 in the cell, or 3.4 a nm²", "note": "On the lowest proposed path DFT couldn't converge this step's saddle, so the barrier is only an estimate, which may be too high or too low. Its own record lists doubts.", "rev-vdW-DF2": -1.18, "r²SCAN+rVV10": -1.33, "optB88-vdW": -1.19, "RPBE": 0.06}, {"member": "PF3*, 5 in the cell, or 4.3 a nm²", "note": "The Si–Cl distance is already 2.73 Å in the minimum before this saddle, which is past what counts as a bond. Its own record lists doubts.", "rev-vdW-DF2": 0.7, "r²SCAN+rVV10": 0.48, "optB88-vdW": 0.57, "RPBE": 2.95}, {"member": "Cl*, 10 in the cell, or 8.5 a nm²", "note": "Its own record lists doubts. ", "rev-vdW-DF2": 2.27, "r²SCAN+rVV10": 2.28, "optB88-vdW": 2.66, "RPBE": 4.58}, {"member": "Si*, 16 in the cell, or 13.7 a nm²", "note": "The saddle's mode hardly changes the reacting Si–Cl distance, so it's mainly another motion, such as a turn, a slide or an approach to the slab. Its own record lists doubts.", "r²SCAN+rVV10": 0.24, "optB88-vdW": 0.08, "RPBE": 1.18}, {"member": "Co*, 24 in the cell, or 20.5 a nm²", "note": "Its own record lists doubts.", "rev-vdW-DF2": -0.46, "optB88-vdW": -0.48, "RPBE": 0.89}]}]}